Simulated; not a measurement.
{"formula": "Rb3Y2SbTe6", "space_group": "C2/m", "property": "refractive index and optical absorption", "method": {"name": "r²SCAN+rVV10 by independent particles, moved to HSE06's gap, without excitons, local fields, phonons or spin–orbit coupling", "program": "dft", "known_error": "In our tests on 54 crystals with direct gaps over 1.2 eV, it missed the refractive index measured below the gap by 3% on average, while Abbe numbers were about a quarter too high, and absorption near the edge was often only half the measured."}, "notes": ["If p, d or f levels of Sb and Te form a band edge, spin–orbit coupling mixes them, which can shrink the spread between polarisations.", "The onsets share the error of HSE06's gap. In our tests on 150 semiconductors to which it gave 1 to 4 eV, HSE06 missed the measured gap by 0.3 eV on average, and was up to about 1 eV too narrow in ionic ones.", "Coordinates of k are in the reciprocal axes of the conventional cell.", "The remaining notes are on the crystal's structure and ground state.", "The gap in r²SCAN+rVV10 is typically 20 to 30% too narrow, by our tests.", "With spin–orbit coupling a gap in r²SCAN+rVV10 is usually too narrow, so it needn't be nearer the real one than the gap without."], "caution": "Some of these results are doubtful; see the notes after them.", "values": {"refractive_index_at_long_wavelengths": 2.74, "electronic_permittivity": 7.52, "refractive_index_at_589_nm": 3.25, "refractive_index_at_589_nm_by_polarisation": {"perpendicular to the ab plane": 2.87, "along b": 3.42, "along a": 3.42}, "birefringence_at_long_wavelengths": 0.26, "birefringence_at_589_nm": 0.551, "abbe_number": null, "onset_of_direct_absorption_at_1_per_μm_eV": 2.58, "onset_above_band_gap_eV": 0.13, "onset_of_direct_absorption_at_10_per_μm_eV": 2.59, "direct_absorption_at_589_nm_per_μm": 0, "efficiency_of_an_ideal_solar_cell_0.5_μm_thick_by_direct_absorption_percent": 10.3}, "structure": {"cell": {"a": 7.797, "b": 13.504, "c": 8.804, "beta": 107.17}, "sites": [["Rb", "2a", 0, 0, 0], ["Rb", "4g", 0, 0.3331, 0], ["Y", "4h", 0, 0.1666, 0.5], ["Sb", "2d", 0, 0.5, 0.5], ["Te", "4i", 0.235, 0, 0.7005], ["Te", "8j", 0.2327, 0.3341, 0.7003]], "relaxed_in": "r²SCAN+rVV10", "starting_structure": "a calculated one from the Alexandria database"}, "ground_state": {"method": "r²SCAN+rVV10", "program": "dft", "energy_above_hull_meV_per_atom": 2, "magnetic_order": "none"}, "notes_on_the_results": {"notes": ["Every transition is moved up by 0.35 eV, which makes the least direct gap 2.58 eV, as in HSE06. The band gap in HSE06 is 2.45 eV, and without phonons nothing is absorbed between the two.", "The transition across r²SCAN+rVV10's least direct gap, at a point near k = (0, 0.47, 0), is allowed: its Kane energy 2|p|²/m is 2.13 eV, as a mean over polarisations.", "Some polarisation reaches 1 per μm at 2.58 eV, and at 2.80 eV all of them do, a spread of 0.22 eV. The first polarisation lies along b and the last perpendicular to the ab plane, 90° apart.", "Up to 10 eV, the mean ε₂, smoothed by 0.1 eV, has peaks of 11 at 2.9 eV, 16 at 3.6 eV, 6.9 at 5.3 eV and 6.8 at 6.6 eV.", "The mean index rises by 1.1544 from 656 to 486 nm, for an Abbe number of 2.0, which doesn't count, since the crystal absorbs at or near those wavelengths.", "Sunlight (AM1.5G) offers 6.8 mA/cm² above the band gap of 2.45 eV, of which a film 500 nm thick on a mirror, with no reflection at its front, absorbs 5.2 by direct transitions. With only the radiative loss of a perfect absorber with that gap, a film's efficiency would be 10.3%.", "Spin–orbit coupling, which is left out, narrows the least direct gap by 0.20 eV, and may move the onsets by as much."]}, "run_times": {"this_property": ["HSE06 single point with band energies (12 atoms, 3×3×3 k-mesh, bands at 9 k-points): 21 s on 16 vCPUs (AMD EPYC).", "r²SCAN+rVV10 single point with independent-particle optics (12 atoms, 36 k-points, 165 bands, k·p interpolation between the k-points): 2.6 min on 4 vCPUs (Intel Xeon).", "r²SCAN+rVV10 single point with independent-particle optics (12 atoms, 36 k-points, 1 k-point for the optics, 36 empty bands): 41 s on 4 vCPUs (Intel Xeon).", "Together these used 19 vCPU-minutes."]}}